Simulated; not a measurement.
{"formula": "Ta3Ru2Pt", "space_group": "Cmmm", "property": "optical response and colour of a metal", "method": {"name": "r²SCAN", "program": "dft", "known_error": "In our tests on 21 metals, its reflectance near 633 nm missed the measured one by 4 percentage points in the median, but by 19 to 28 in copper, TiN and AuAl₂, and in an earlier test by 38 in VN."}, "notes": ["The spectrum is that of independent particles, without local fields or spin–orbit coupling. The free electrons' damping isn't calculated, but taken as 0.1 eV. The transitions between bands are smeared by 0.1 eV, and their lifetimes, which would smooth peaks and dips, are left out.", "A reflectance is a flat surface's at normal incidence, and the colour is that of its mirror reflection in daylight. They and ε are means over polarisations. The film is free-standing and has that mean ε, and the sunlight is AM1.5G. The sphere is far smaller than the wavelength, and a value for a range is a mean over photon energy. The dip is the lowest clear local minimum from 390 to 750 nm, and its place is only rough.", "The lowest plasmon is taken as the first energy at which ε₁ rises through zero with an ε₂ under 2, or under 5 if that zero is sharp. The strongest peak of energy loss can lie far higher. Over 8 eV ε₁ often grazes zero, so the plasmon can be many eV wide, and another zero could have counted. Its energy hasn't been tested against measurement."], "values": {"unscreened_plasma_energy_of_free_electrons_eV": 4.81, "least_unscreened_plasma_energy_over_polarisations_eV": 3.65, "polarisation_of_plasmon_and_onset": "along a", "lowest_plasmon_eV": 14.35, "interband_onset_eV": null, "reflectance_percent": {"450 nm": 58, "550 nm": 55, "633 nm": 53, "650 nm": 52}, "permittivity_at_633_nm": {"ε1": 7.4, "ε2": 24}, "dip_in_reflectance": {"wavelength_nm": 670, "reflectance_percent": 52}, "interband_ε2": {"0.5 eV": 92, "0.75 eV": 55, "1 eV": 36, "1.25 eV": 28, "1.5 eV": 23, "2 eV": 24, "3 eV": 22, "5 eV": 13}, "colour_CIELAB": {"L*": 79, "a*": -1, "b*": -2, "C*": 3}, "sunlight_absorbed_by_an_opaque_piece_percent": 38, "daylight_through_a_10_nm_film_percent": 16, "width_of_hyperbolic_range_eV": 0.0, "absorption_of_a_small_sphere_in_water_um2_per_um3": {"400 to 700 nm": 9.7, "700 to 1350 nm": 5.1}, "mean_interband_ε2_from_800_to_2500_nm": 43}, "structure": {"cell": {"a": 4.147, "b": 12.46, "c": 7.402}, "sites": [["Ta", "4k", 0, 0, 0.2418], ["Ta", "8n", 0, 0.3345, 0.2366], ["Ru", "2b", 0.5, 0, 0], ["Ru", "2c", 0.5, 0, 0.5], ["Ru", "4i", 0, 0.1668, 0], ["Pt", "4j", 0, 0.1681, 0.5]], "relaxed_in": "r²SCAN", "starting_structure": "a calculated one from the Alexandria database"}, "ground_state": {"method": "r²SCAN", "program": "dft", "energy_above_hull_meV_per_atom": 97, "magnetic_order": "none"}, "notes_on_the_results": {"notes": ["The free electrons' plasma energy is 4.81 eV (5.4 along a, 5.2 along b and 3.7 along c). The plasmon is given for light polarised along a, where the crystal conducts best. That polarisation's ε₁ first rises through zero at 1.55 eV, but with an ε₂ of 23 that is too damped to count as a plasmon. The lowest zero that is sharp, or has little loss, is the plasmon at 14.35 eV.", "Up to 8 eV, the mean ε₂ of the transitions between bands has a local peak of 28 at 2.4 eV. For light polarised along a, the ε₂ of the transitions between bands is already over 1 at 0.3 eV, the lowest energy that is looked at, so no onset is given. A clear window, in which it stays under 1 just above the plasmon, is looked for only where the plasmon lies under 5 eV.", "At 633 nm, depending on the polarisation, it reflects 53% along a, 53% along b and 51% along c, a contrast of 2 points.", "The absorption of a small sphere of it in water has no strong, clear peak between 0.5 and 5 eV, but rises to 42 μm² per μm³ by 5 eV. The sphere's plasmon needs ε₁ near −3.5 and a small ε₂.", "From 2.59 eV to 4.34 eV, ε₁ is negative for one polarisation and positive for another, and that is the widest of several such stretches. But to count as hyperbolic it has to be larger in size than ε₂ in both, and no such range is 0.05 eV wide. Within that stretch it comes nearest at 3.80 eV, where ε is −3.7 + 16i along a, −3.8 + 17i along b and 3.7 + 17i along c."]}, "run_times": {"this_property": ["r²SCAN single point with independent-particle optics (12 atoms, 324 k-points, 209 bands, k·p interpolation between the k-points): 4.7 min on 4 vCPUs (Intel Xeon)."]}}